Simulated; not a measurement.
{"formula": "SrFe5P3", "space_group": "Cmcm", "property": "altermagnetism and spin splitting", "method": {"name": "r²SCAN", "program": "dft", "known_error": "Its classing of a given order agreed with a second analysis for all 137 antiferromagnets in our tests, so it is as sure as the calculated order and structure."}, "notes": ["These values belong to the calculated collinear order, which may well not be the real one, and another order would have others.", "In the calculated order, spins are parallel out to 2.60 Å, and opposed in all of the Fe2–Fe2 pairs at 2.80 Å and in none of the Fe1–Fe1 pairs at 3.65 Å. An element's sites are numbered as they come in the structure. The real crystal's pattern can be another.", "The remaining notes are on the crystal's structure and ground state.", "r²SCAN puts the magnetic metals Cr, Fe and Co too low in energy beside many of their compounds, so one that has been made can seem unstable, most of all where that element is among its competing phases.", "r²SCAN can give a metal moments that are too large, or that the real one lacks, and can choose the wrong order."], "structure": {"cell": {"a": 3.65, "b": 12.013, "c": 11.929}, "sites": [["Sr", "4c", 0, 0.1599, 0.25], ["Fe", "4a", 0, 0, 0], ["Fe", "8f", 0, 0.1886, 0.5643], ["Fe", "8f", 0, 0.4444, 0.1438], ["P", "4c", 0, 0.8771, 0.25], ["P", "8f", 0, 0.3769, 0.5472]], "relaxed_in": "r²SCAN", "starting_structure": "a guess, made by putting other elements into another crystal's structure, and relaxing or resizing it with learned potentials"}, "values": {"is_altermagnet": false, "largest_spin_moment_within_a_sphere_μB": 2.64, "best_other_order_less_best_altermagnet_meV_per_magnetic_atom": -20}, "ground_state": {"method": "r²SCAN", "program": "dft", "energy_above_hull_meV_per_atom": 61, "magnetic_order": "antiferromagnetic"}, "notes_on_the_results": {"notes": ["It isn't an altermagnet, since a translation takes one spin's atoms to the other's, which makes the two spins' bands the same at every k-point. Of the orders that were searched, the best altermagnet lies 20 meV per Fe higher. That compares the best order of each sort on the structure and k-points of the search's rougher runs, and so leaves out what each gains by relaxing."]}}